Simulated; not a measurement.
{"formula": "Ca2MnIr3Ge4", "space_group": "P-4m2", "property": "pair of antisites", "of": {"defect": "Ir and Mn on each other's sites", "charge": 0}, "method": {"name": "r²SCAN supercell, relaxed in a fixed cell", "program": "dft", "known_error": "It wasn't checked against measurement; in our tests larger cells changed it by up to 0.52 eV, and may change it by more where the two atoms aren't neighbours or leave their sites."}, "notes": ["Two nearby atoms of unlike elements, from among Ca, Ge, Ir and Mn, were exchanged in an antiferromagnetic supercell of 60 atoms that repeats every 9.3 Å, and all atoms were relaxed in the fixed cell.", "An element's sites are numbered in the order in which the structure lists them.", "The values leave out spin–orbit coupling.", "The remaining notes are on the crystal's structure and ground state.", "r²SCAN can give a metal moments that are too large, or that the real one lacks, and can choose the wrong order."], "caution": "The crystal's structure or ground state is in some doubt; see the notes after the results.", "values": {"energy_to_exchange_two_nearby_atoms_eV": -0.1}, "structure": {"cell": {"a": 4.148, "c": 10.54}, "sites": [["Ca", "2g", 0, 0.5, 0.2518], ["Mn", "1a", 0, 0, 0], ["Ir", "1b", 0.5, 0.5, 0], ["Ir", "2g", 0, 0.5, 0.6273], ["Ge", "1c", 0.5, 0.5, 0.5], ["Ge", "1d", 0, 0, 0.5], ["Ge", "2g", 0, 0.5, 0.8624]], "relaxed_in": "r²SCAN", "starting_structure": "a calculated one from the Alexandria database"}, "ground_state": {"method": "r²SCAN", "program": "dft", "energy_above_hull_meV_per_atom": 71, "magnetic_order": "antiferromagnetic"}, "notes_on_the_results": {"notes": ["The cheapest pair that stays exchanged is Ir1–Mn (2.93 Å), whose exchange takes −0.10 eV. Since that is below zero, the crystal is lower with some atoms exchanged than in this order.", "The mean distance to the atoms that were nearest to each site goes from 2.53 to 2.59 Å with Mn on Ir1's site (4 Ge) and from 2.53 to 2.47 Å with Ir on Mn's site (4 Ge).", "The exchanged atoms' moments: Mn +3.8 μB, against +3.6 on its own site. Each is counted in a sphere whose size follows the atom's shortest bond, so part of a change can come from that. It has a net moment of 0.66 μB.", "A learned potential (PET-OMat) gave DFT its first guesses, and found no other low minimum by pushing the atoms around this pair, leaving aside any in which it goes back. Also relaxed: Ir2–Mn (4.45 Å), 0.59 eV higher; Ir2–Mn (4.44 Å), 0.64 eV higher; Ge1–Mn (6.02 Å), 1.05 eV higher; another Ge1–Mn (6.02 Å), 1.05 eV higher; Ge2–Mn (5.25 Å), 1.07 eV higher; another Ge2–Mn (5.25 Å), 1.07 eV higher; Ca–Ge1 (5.32 Å), 3.24 eV higher; Ca–Ge2 (5.33 Å), 3.26 eV higher; Ca–Ge1 (3.33 Å), 3.41 eV higher; Ca–Ge2 (3.34 Å), 3.59 eV higher. Part of that comparison is only on the relaxation's coarser k-points. Ca–Ir2 (3.19 Å), Ca–Ir2 (3.20 Å) and another Ca–Ir2 (3.19 Å) don't count, since on relaxing one of the two atoms goes back to its own site. Ca–Ge1 (5.32 Å), which is much dearer, fails a check, so its own energy is unsure. One Ca lies 6.0 Å away, about as far as the supercell reaches, yet its bond to one Ge, which is 5.3 Å from the defect, goes from 3.34 to 3.69 Å. So the distortion may be that of the defect and its copies together, and a lone one's may differ. Further pairs were relaxed only with that potential, which puts Ge1–Ir2 (2.47 Å), another Ge1–Ir2 (2.47 Å), Ge2–Ir2 (2.47 Å) and 27 more higher, though it can misrank them.", "The remaining notes are on the crystal's structure and ground state.", "In its magnetic order, a distortion shifts atoms by up to 0.01 Å, which is averaged out in the structure that is given."]}, "run_times": {"this_property": ["The learned potential PET-OMat, relaxations of a supercell with an antisite pair, 2 runs (60 atoms): 62 s (40 defect positions) and 1.8 min (4 defect positions) on 16 vCPUs.", "r²SCAN relaxation in a fixed cell, 16 runs (60 atoms, 16 k-points, spin-polarised): from 81 s (5 steps) to 17 min (19 steps) on 16 vCPUs, summing to 91 min.", "r²SCAN single point, 22 runs (spin-polarised): from 53 s (60 atoms, 16 k-points) to 21 min (60 atoms, 150 k-points) on 16 vCPUs, summing to 77 min.", "Together these used 46 vCPU-hours.", "Its runs, timed or not, include those on the perfect crystal."]}}